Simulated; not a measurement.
{"formula": "Ru2NbAl", "space_group": "P4/mmm", "property": "plasma frequency and Fermi velocity", "method": {"name": "r²SCAN", "program": "The DFT code and BoltzTraP2 26.3.1", "known_error": "In our tests on 28 metals, its plasma frequencies missed the measured ones by 13% in the median and were mostly too high, most of all in the magnets Fe and FeSn, at 1.7 and 2.6 times the measured."}, "notes": ["BoltzTraP2 interpolated the bands from 792 irreducible k-points. The sums over the Fermi surface are at 300 K, without spin–orbit coupling. The plasma frequency is Drude's, unscreened. All electrons are taken to have one mean free path λ, which isn't calculated. Correlations that make electrons heavier are left out."], "structure": {"cell": {"a": 3.099, "c": 6.073}, "sites": [["Ru", "2g", 0, 0, 0.2551], ["Nb", "1c", 0.5, 0.5, 0], ["Al", "1d", 0.5, 0.5, 0.5]], "relaxed_in": "r²SCAN", "starting_structure": "a calculated one from the Open Quantum Materials Database"}, "values": {"plasma_frequency_eV": 3.87, "rms_fermi_velocity_1e5_m_per_s": 5.56, "resistivity_times_mean_free_path_1e-16_ohm_m2": 21.2, "lowest_plasma_frequency_eV": 2.68, "highest_plasma_frequency_eV": 4.35, "resistivity_times_mean_free_path_along_best_axis_1e-16_ohm_m2": 17.3, "resistivity_times_mean_free_path_along_worst_axis_1e-16_ohm_m2": 38.5}, "ground_state": {"method": "r²SCAN", "program": "dft", "energy_above_hull_meV_per_atom": 94, "magnetic_order": "none"}, "notes_on_the_results": {"notes": ["The plasma frequency is 4.35 eV in the ab plane and 2.68 along c, with a root mean square of 3.87. On their own k-mesh, these sums have 0.27 states per eV and atom at the Fermi level.", "The resistivity times λ is 17.3 × 10⁻¹⁶ Ω m² in the ab plane and 38.5 along c, with a harmonic mean of 21.2.", "The remaining notes are on the crystal's structure and ground state.", "The crystal lies 94 meV per atom above another structure of this formula, a measured one (COD 1523383) in space group Fm-3m."]}, "run_times": {"this_property": ["r²SCAN single point with band energies, 5 runs (4 atoms, 810 k-points): from 7 s (bands at 312 k-points) to 17 s (bands at 792 k-points) on 4 vCPUs (Intel Xeon), summing to 63 s.", "BoltzTraP2, band interpolation and Boltzmann transport, 3 runs (4 atoms): from 11 s (4 bands, 126 irreducible k-points) to 16 s (6 bands, 792 irreducible k-points) on 4 vCPUs (AMD EPYC), summing to 38 s.", "Together these used 6.7 vCPU-minutes."]}}